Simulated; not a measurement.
{"series": "Capture at the levels of N_O–Zr_Si in α-quartz SiO₂", "what_changes": "the charge", "about": "These values are gathered from the members' own records, and the series may have further members that aren't given here. A pair of members is compared in the methods that have both. The methods disagree on it if two put it in opposite orders, each by more than any stated margin, and it's otherwise too close to tell if one is within that margin. Signs are counted likewise. A percentage is null where the mean size is within the margin. Agreement between methods doesn't show that they're right.", "quantities": [{"quantity": "the level above the valence band, in eV", "methods_and_checks": ["DFT, in supercells of 120 to 224 sites, with the screened hybrid HSE06, r²SCAN with 1/ε∞ of exact exchange (DD-r²SCAN), the middle-range hybrid HISS and plain r²SCAN. Each has its own band edges and its own curves, along the line between the two charges' minima. A small v is a vacancy. HSE06's levels passed their lab check, missing 55 measured ones, mostly in Si, Ge and GaN, by 0.13 eV on average (10% of the gap), while HISS's and r²SCAN's failed it. HSE06's differences within a host missed by 0.14 eV, nearly their own mean size, its only three in oxides were about 0.4 eV too shallow, and no gate oxide or silicon nitride was checked."], "members": [{"member": "(+2/+1)", "note": "Its own record has further notes. In N_O–Zr_Si(+2), Zr has left its site. In N_O–Zr_Si(+1), Zr has left its site.", "HSE06": 1.57, "DD-r²SCAN": 3.23, "HISS": 2.22, "r²SCAN": 0.73}, {"member": "(+1/0)", "note": "Its own record has further notes. In N_O–Zr_Si(+1), Zr has left its site.", "HSE06": 1.78, "DD-r²SCAN": 3.12, "HISS": 2.38, "r²SCAN": 0.78}, {"member": "(0/-1)", "note": "Its own record has further notes.", "HSE06": 3.57, "DD-r²SCAN": 5.45, "HISS": 4.37, "r²SCAN": 2.72}], "agreement": {"margin": 0.03, "all methods": {"on_each_member's_sign": {"agree": 3, "disagree": 0}}, "DD-r²SCAN against HSE06": {"on_each_member's_sign": {"agree": 3, "disagree": 0}, "mean_difference": 1.63, "mean_absolute_difference_as_percent_of_the_mean_size": 70.5, "mean_absolute_difference_in_changes_between_members_as_percent_of_their_mean_size": 27.0}, "HISS against HSE06": {"on_each_member's_sign": {"agree": 3, "disagree": 0}, "on_each_pair's_order": {"agree": 3, "disagree": 0}, "mean_difference": 0.683, "mean_absolute_difference_as_percent_of_the_mean_size": 29.6, "mean_absolute_difference_in_changes_between_members_as_percent_of_their_mean_size": 10.0}, "r²SCAN against HSE06": {"on_each_member's_sign": {"agree": 3, "disagree": 0}, "on_each_pair's_order": {"agree": 3, "disagree": 0}, "mean_difference": -0.897, "mean_absolute_difference_as_percent_of_the_mean_size": 38.9, "mean_absolute_difference_in_changes_between_members_as_percent_of_their_mean_size": 8.0}}}, {"quantity": "the mean of the two charges' relaxation energies, in eV", "methods_and_checks": ["DFT, in supercells of 120 to 224 sites, with the screened hybrid HSE06, r²SCAN with 1/ε∞ of exact exchange (DD-r²SCAN), the middle-range hybrid HISS and plain r²SCAN. Each has its own band edges and its own curves, along the line between the two charges' minima. A small v is a vacancy. These missed their lab check: 20 in HSE06, mostly in GaN, were too large by 0.17 eV on average (53% of their mean), as an offset and not a factor, though changes within a host were good to 28%."], "members": [{"member": "(+2/+1)", "note": "Its own record has further notes. In N_O–Zr_Si(+2), Zr has left its site. In N_O–Zr_Si(+1), Zr has left its site.", "HSE06": 1.55, "DD-r²SCAN": 1.68, "HISS": 1.64, "r²SCAN": 1.45}, {"member": "(+1/0)", "note": "Its own record has further notes. In N_O–Zr_Si(+1), Zr has left its site.", "HSE06": 3.82, "DD-r²SCAN": 4.21, "HISS": 4.1, "r²SCAN": 3.51}, {"member": "(0/-1)", "note": "Its own record has further notes.", "HSE06": 1.24, "DD-r²SCAN": 1.32, "HISS": 1.31, "r²SCAN": 1.17}], "agreement": {"margin": 0.03, "all methods": {"on_each_member's_sign": {"agree": 3, "disagree": 0}, "on_each_pair's_order": {"agree": 3, "disagree": 0}}, "DD-r²SCAN against HSE06": {"on_each_member's_sign": {"agree": 3, "disagree": 0}, "on_each_pair's_order": {"agree": 3, "disagree": 0}, "mean_difference": 0.2, "mean_absolute_difference_as_percent_of_the_mean_size": 9.1, "mean_absolute_difference_in_changes_between_members_as_percent_of_their_mean_size": 12.0}, "HISS against HSE06": {"on_each_member's_sign": {"agree": 3, "disagree": 0}, "on_each_pair's_order": {"agree": 3, "disagree": 0}, "mean_difference": 0.147, "mean_absolute_difference_as_percent_of_the_mean_size": 6.7, "mean_absolute_difference_in_changes_between_members_as_percent_of_their_mean_size": 8.1}, "r²SCAN against HSE06": {"on_each_member's_sign": {"agree": 3, "disagree": 0}, "on_each_pair's_order": {"agree": 3, "disagree": 0}, "mean_difference": -0.16, "mean_absolute_difference_as_percent_of_the_mean_size": 7.3, "mean_absolute_difference_in_changes_between_members_as_percent_of_their_mean_size": 9.3}}}, {"quantity": "the classical barrier to capturing an electron, in eV, where the level is in the gap and the curves give one under 2.5", "methods_and_checks": ["DFT, in supercells of 120 to 224 sites, with the screened hybrid HSE06, r²SCAN with 1/ε∞ of exact exchange (DD-r²SCAN), the middle-range hybrid HISS and plain r²SCAN. Each has its own band edges and its own curves, along the line between the two charges' minima. A small v is a vacancy. These missed their lab check: half of 16 in HSE06 were 0.12 to 2.3 eV where the measured activation energy is under 0.09, so a high one doesn't show that the real capture is slow."], "members": [{"member": "(+2/+1)", "note": "Its own record has further notes. In N_O–Zr_Si(+2), Zr has left its site. In N_O–Zr_Si(+1), Zr has left its site. HSE06's is over 2.5."}, {"member": "(+1/0)", "note": "Its own record has further notes. In N_O–Zr_Si(+1), Zr has left its site. HSE06's, DD-r²SCAN's, HISS's and r²SCAN's rest on an extended curve.", "HSE06": 0.01, "HISS": 0.02, "r²SCAN": 0.01}, {"member": "(0/-1)", "note": "Its own record has further notes."}]}, {"quantity": "the classical barrier to capturing a hole, in eV, where the level is in the gap and the curves give one under 2.5", "methods_and_checks": ["DFT, in supercells of 120 to 224 sites, with the screened hybrid HSE06, r²SCAN with 1/ε∞ of exact exchange (DD-r²SCAN), the middle-range hybrid HISS and plain r²SCAN. Each has its own band edges and its own curves, along the line between the two charges' minima. A small v is a vacancy. These missed their lab check: half of 16 in HSE06 were 0.12 to 2.3 eV where the measured activation energy is under 0.09, so a high one doesn't show that the real capture is slow."], "members": [{"member": "(+2/+1)", "note": "Its own record has further notes. In N_O–Zr_Si(+2), Zr has left its site. In N_O–Zr_Si(+1), Zr has left its site.", "HSE06": 0.0, "HISS": 0.05}, {"member": "(+1/0)", "note": "Its own record has further notes. In N_O–Zr_Si(+1), Zr has left its site. HSE06's is not found, as too few points count.", "DD-r²SCAN": 0.05}, {"member": "(0/-1)", "note": "Its own record has further notes. HSE06's, HISS's and r²SCAN's rest on an extended curve."}]}]}